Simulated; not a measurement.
{"formula": "ZnV2O6", "space_group": "C2/m", "property": "barrier to an ion's migration", "of": {"ion": "Zn", "charge": 2, "mechanism": "interstitial", "path": "the easiest"}, "method": {"name": "r²SCAN in a supercell, on paths from nudged elastic bands in the learned potential PET-MAD", "program": "The DFT code, with UPET 0.3.1 and ASE 3.30 for the paths", "known_error": "For insulators' own interstitials we have compared only four barriers with measurements, and plain r²SCAN was 0.2 to 0.4 eV too low for F in three fluorites, and 0.06 for Ag in AgBr."}, "notes": ["The barrier is the least energy, above the lowest form of one isolated interstitial, at which the hops that were found join into an endless path. The energy to make the interstitial, its binding to other defects, and zero-point motion are left out.", "The supercell has 72 atoms and repeats every 9.3 Å, with the crystal's lattice held. The interstitial is made by adding Zn²⁺, against a uniform background charge, so no polaron goes with it.", "The potential's own figures, the hops' lengths and the size corrections come from structures that the learned potential PET-MAD relaxed and DFT didn't. The potential was trained on r²SCAN, and has no notion of charge.", "Each energy has its own size correction, for the strain between the defect and its periodic copies, which the potential finds in a cell of 288 atoms. By a sum over point charges, the charge's interaction with its copies makes the barrier too high by about 1.0 eV divided by the static permittivity, which wasn't calculated.", "The search follows a limited number of forms and hops, and can miss a lower path.", "Fixed settings of the search for hops, unless a run says otherwise: BFGS relaxes the defect's forms to 0.015 eV/Å or for 150 steps, whichever comes first. Each hop is first relaxed halfway along, in up to 5 of the roomiest ways past the atoms in between. Only hops that may bear on a barrier, and a few more, get a band, by one of those ways. Another way gets one only if its middle lies below that band's top, so a lower way can be missed. A band starts with 5 to 9 images between its ends, and has springs of 1 eV/Å² and the improved tangent. FIRE moves it to 0.3 eV/Å or for 25 steps, and then, with its top image climbing and looser limits for the others, to 0.04 eV/Å or for 80 steps. A band that passes a resting place is split there. A top image that hasn't settled is then moved on its own, by BFGS. A hop is given up if its ends relax to other places, if over 0.12 eV/Å is left on its top image, or if an atom jumps over 2.2 Å between images. In a larger cell BFGS relaxes each form and saddle to 0.01 eV/Å or for 110 steps, with a saddle kept from moving along its band. Any band still running 120 minutes into the search is stopped, and so is any relaxation at 180 minutes.", "Fixed settings of DFT's correction of a hop: it takes up to 10 quasi-Newton steps, which start from the potential's force constants and move no atom over 0.2 Å. They end once the next is predicted to change the energy by under 0.02 eV, or 0.06 after the last that is allowed, and that change is added. A saddle whose first forces reach 0.15 eV/Å (rms) is also tested by a step off it, if any step is left.", "The remaining notes are on the crystal's structure and ground state.", "A measured crystal that otherwise matches it is reported with a distortion to a lower symmetry, which the calculated one lacks.", "In our tests on thirteen oxides of pentavalent V, the gap in r²SCAN was from 13% narrower than the measured one to 30% wider, and more often wider."], "structure": {"cell": {"a": 9.265, "b": 3.478, "c": 6.632, "beta": 110.34}, "sites": [["Zn", "2a", 0, 0, 0], ["V", "4i", 0.1958, 0, 0.6607], ["O", "4i", 0.0379, 0, 0.7276], ["O", "4i", 0.3059, 0, 0.4325], ["O", "4i", 0.3458, 0, 0.8888]], "relaxed_in": "r²SCAN", "starting_structure": "a calculated one from the Materials Project"}, "values": {"barrier_eV": 0.38, "path_crosses_the_crystal": "in the bc plane", "hops_calculated_in_DFT": [{"between": "form A and form A", "atoms_move_in_step": false, "atoms_move_by_Å": [2.34, 2.34], "saddle_above_the_lowest_form_eV": 0.38}], "neighbours_of_the_ion_that_moves_farthest": {"at_the_limiting_saddle": "3 O at 1.83 to 1.88 Å", "nearest_other_atom_there": "O at 2.41 Å", "nearest_O_there_had_they_not_moved": "1.61 to 1.69 Å"}, "size_correction_in_the_barrier_eV": -0.09, "by_the_learned_potential_alone": {"barrier_eV": 0.45, "energies_along_the_limiting_hop_without_size_correction_eV": [0.0, 0.09, 0.39, 0.54, 0.48, 0.54, 0.4, 0.11, 0.02], "limiting_hop_bows_by_Å": 0.2}}, "ground_state": {"method": "r²SCAN", "program": "dft", "energy_above_hull_meV_per_atom": 4, "magnetic_order": "none"}, "notes_on_the_results": {"notes": ["As the potential relaxes it, without DFT, the interstitial can rest in several forms. Form A is at (0.50, 0.00, 0.24), with 5 O at 1.92 to 2.21 Å, 1 more O at 2.38 Å and 5 V at 2.81 to 3.26 Å. Form B, which is 0.74 eV higher, is a pair of Zn atoms 2.83 Å apart, in place of one on a site of Zn.", "The path that was followed crosses the crystal along b. With other hops, which only the potential followed here and puts no higher than the limiting one, a path crosses the crystal in the bc plane.", "In the potential, and before any correction for the cell's size, the limiting hop has a resting place on the way, 0.06 eV below the saddle.", "On the potential's interstitial and saddle, r²SCAN found forces of 0.20 eV/Å (rms). Relaxing them in r²SCAN moved atoms by up to 0.08 Å. That took 1 step for the interstitial and 1 step for the saddle.", "Of 22 candidate hops, the potential has a finished band for 12. With no correction for the cell's size, it has the limiting hop's top at 0.54 eV. The lowest hops that this calculation left to the potential are one from form A to form A, of 3.50 Å along c, with its top at 0.47 eV; one from form A to form A, in which 2 atoms move, but not in step, by 2.34 and 2.34 Å, at 0.73 eV; one from form A to form A, of 3.13 Å along c, at 0.87 eV. Those with no finished band include one from form A to form A, of 4.95 Å along ⟨110⟩, whose roughly relaxed middle lies at 1.11 eV.", "No barrier is given for all three directions, since the search in the learned potential failed to reach the saddle of a hop that may decide the barrier, and a second search, in PET-OMat, gave no sound path either.", "In the supercell the potential has 0.54 eV for the saddle that limits its own easiest path, and on the same structures, with no atom moved, a second potential, PET-OMat, has 0.43 eV."]}, "run_times": {"this_property": ["The learned potential PET-MAD, relaxations and nudged elastic bands for an interstitial's hops, then single points of the smaller cell in PET-OMat (73 atoms, at least 12 paths, minima and saddles relaxed again with 289 atoms): 74 min on 16 vCPUs (AMD EPYC).", "The learned potential PET-MAD, finite-difference Hessian to precondition DFT's steps, 2 runs (73 atoms): 84 to 86 s each on 4 vCPUs (AMD EPYC).", "r²SCAN single point, 5 runs (73 atoms, 1 k-point, charged cell): 14 to 37 s each on 4 vCPUs, summing to 1.9 min.", "Together these used 20 vCPU-hours."]}}